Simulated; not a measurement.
{"material": "amorphous Si₄₂Al₂₃Mg₂₃Sr₁₂ oxynitride with 44% N", "nominal_atomic_percent": {"Al": 10.19, "Mg": 10.19, "N": 24.52, "O": 31.2, "Si": 18.6, "Sr": 5.31}, "how_its_cells_were_made": "The learned potential PET-MAD-S 1.6 cooled 6 melts of about 98 atoms (starting temperature 3700 to 4300 K) at 82 to 94 K/ps, with its pressure corrected to DFT's, to 45% of their starting temperature, and then to 300 K in a few ps. VASP, in r²SCAN+rVV10 without spin, then relaxed each glass's atoms and volume at 0 K. Springs kept the hot anions from pairing. So fast a quench leaves more disorder than a real glass has, and the composition may really crystallise or unmix.", "cell": "Number 1 of 6. One cell's values scatter about the glass's.", "atoms_in_the_cell": {"Al": 10, "Mg": 10, "N": 24, "O": 30, "Si": 18, "Sr": 5}, "structure": {"method": "A learned potential's quench, last relaxed in r²SCAN+rVV10 by our DFT code.", "cubic_cell_side_angstrom": 10.583, "positions_angstrom": {"Al": [[5.34, 8.69, 1.24], [0.62, 8.93, 7.18], [10.43, 7.54, 4.99], [5.57, 7.99, 3.82], [3.55, 8.09, 9.46], [2.31, 6.53, 4.42], [4.14, 3.39, 2.34], [5.9, 0.88, 2.55], [5.72, 10.2, 9.37], [7.47, 6.28, 1.7]], "Mg": [[0.06, 7.9, 9.72], [1.86, 6.54, 1.42], [8.31, 9.37, 4.89], [2.56, 1.65, 10.24], [9.23, 1.17, 2.72], [8.92, 2.21, 9.33], [2.1, 9.79, 1.09], [9.32, 5.72, 10.32], [5.87, 4.01, 6.94], [4.0, 2.7, 5.18]], "N": [[5.02, 3.96, 10.04], [5.25, 9.67, 2.86], [7.11, 2.67, 9.96], [3.5, 6.21, 9.49], [0.09, 1.61, 8.25], [2.33, 2.53, 6.54], [4.09, 6.79, 3.98], [5.86, 7.06, 2.06], [3.63, 5.11, 1.61], [4.81, 8.92, 8.51], [1.41, 4.89, 7.99], [8.16, 2.78, 3.97], [5.46, 4.25, 3.32], [1.83, 7.95, 8.39], [2.32, 3.6, 10.3], [9.29, 0.56, 10.4], [1.59, 8.01, 5.35], [0.88, 5.97, 10.27], [3.9, 9.52, 5.42], [2.39, 10.54, 3.67], [1.33, 10.51, 6.39], [7.98, 5.44, 3.21], [6.98, 7.65, 4.98], [6.65, 9.59, 0.22]], "O": [[6.98, 4.87, 8.26], [10.37, 2.5, 5.71], [5.12, 2.13, 1.45], [8.05, 2.04, 6.65], [9.22, 0.47, 4.56], [9.69, 8.57, 6.23], [9.95, 3.9, 9.73], [7.08, 4.84, 5.46], [6.86, 10.42, 5.71], [9.41, 6.1, 5.32], [2.64, 1.06, 1.45], [0.44, 1.9, 2.75], [4.64, 1.13, 9.73], [6.82, 0.35, 8.23], [9.68, 8.21, 3.6], [0.64, 8.43, 1.21], [1.12, 6.31, 3.16], [9.26, 6.82, 8.76], [3.63, 8.59, 0.62], [8.98, 7.14, 1.21], [7.47, 0.99, 1.84], [2.82, 2.79, 3.39], [10.18, 9.45, 8.6], [4.88, 1.29, 3.97], [8.92, 9.66, 1.88], [1.85, 5.07, 5.38], [1.53, 0.01, 9.92], [7.43, 5.3, 0.25], [5.46, 2.06, 6.6], [4.03, 4.56, 6.6]], "Si": [[2.4, 4.23, 6.7], [4.76, 5.82, 2.73], [7.85, 6.23, 4.74], [0.0, 0.29, 9.33], [6.69, 4.31, 9.75], [1.9, 6.33, 8.85], [0.95, 4.31, 9.65], [0.87, 1.61, 6.74], [6.73, 1.02, 6.75], [3.6, 4.78, 10.45], [1.97, 1.45, 2.86], [4.14, 10.37, 4.0], [7.11, 4.1, 3.86], [5.53, 2.36, 10.41], [9.79, 8.31, 2.01], [2.16, 9.62, 5.17], [8.04, 10.46, 0.71], [8.88, 1.9, 5.22]], "Sr": [[9.32, 4.82, 7.34], [7.86, 8.5, 7.9], [4.45, 7.27, 6.65], [0.09, 4.19, 3.73], [3.65, 0.38, 7.45]]}}, "density": {"method": "The volume that VASP's r²SCAN+rVV10 gave after the learned potential's quench.", "known_error": "It was 4% from the measured density (root mean square) in 45 oxide glasses and dense films.", "g_per_cm3": 3.18}, "thermal_conductivity": {"method": "Calculated by the harmonic theory of Allen and Feldman, in r²SCAN+rVV10 without spin, by our plane-wave PAW DFT code. That relaxed the cell's atoms again at its volume, to 0.003 eV/Å, and found its force constants by perturbation theory, at 500 eV and Γ. They were interpolated to 4×4×4 wavevectors, with the long-ranged forces of the Born charges. A mode's diffusivity sums its couplings to the others by the heat flux, and we gave that sum's delta function a Gaussian's standard deviation of 1.5 meV, which is four spacings of the lower half of the modes. The modes have Bose–Einstein statistics, and the structure is frozen at every temperature. Anharmonicity, the long free paths of sound waves, any electrons' heat and a film's interfaces are left out.", "known_error": "It usually reads low, and it failed its check on films. For about 55 bulk oxide glasses at room temperature, it gave a median 0.8 of the measured value, and 0.65 to 1.1 for eight in ten. About a quarter of those were measured as diffusivities, which we multiplied by our own heat capacities. For 19 oxide and nitride films the median was 0.8 too, but that range was 0.5 to 1.6, and it predicted the changes between one laboratory's films no better than assuming none. In–Zn and In–Ga–Zn oxides read 0.45 to 0.75, and no oxide of Hf or Zr could be checked. Other temperatures are nearly unchecked, and the cold values can be much lower still, as Si₃N₄'s was at 100 K.", "at_300_k_w_per_m_k": 1.07, "along_x_y_and_z_at_300_k_w_per_m_k": [1.19, 1.08, 0.935], "by_temperature_w_per_m_k": {"100 K": 0.454, "150 K": 0.686, "200 K": 0.856, "250 K": 0.978, "300 K": 1.07, "400 K": 1.18, "500 K": 1.25, "600 K": 1.29}}, "dielectric_response": {"method": "Perturbation theory in r²SCAN+rVV10 by our DFT code, on a shifted 2×2×2 mesh, with the ions' part from the harmonic modes at Γ. One soft mode can dominate that part in a cell.", "known_error": "These weren't themselves checked against measurements. In 356 oxide cells both constants were a median 2% above those of a method in VASP, whose static constant erred by about 25% against measured oxides. That one was 1.6 to 1.8 times too high for five of nine films with much La or Zr, and only 0.4 to 0.6 of the four highest measured constants, those of Nb₂O₅, SrTa₂O₆, LaLuO₃ and a bismuth borate.", "electronic_dielectric_constant": 3.3, "static_dielectric_constant": 9.81, "mean_born_charges_e": {"Al": 2.64, "Mg": 2.08, "N": -2.28, "O": -1.94, "Si": 2.96, "Sr": 2.48}}, "run_times": ["r²SCAN+rVV10 relaxation, perturbation theory with a field and Allen–Feldman sums in our DFT code (97 atoms): 422 s on 16 vCPUs (AMD EPYC)."]}